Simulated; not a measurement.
{"material": "amorphous SiO₂/largely crystalline HfO₂ with an oxide layer of Ba, at 10.9×10¹⁴ cations/cm²", "family": "thinner and thicker dipole layers between amorphous silica and largely crystalline hafnia", "design": {"dopant": "Ba", "codopant": null, "share": 50, "cations": 12}, "added_cations_1e14_per_cm2": {"Ba": 10.88}, "method": "Learned potentials made this structure. NEP89 quenched the two films, and PET-MAD relaxed them, and then, with every mass set to 25 u, melted the middle of the stack at 5000 K, held it at 3200 K for 4.5 ps, cooled it to 1400 K in 9 ps and then to 100 K, and relaxed it. r²SCAN at 500 eV (PAW, Γ point, dipole correction) then relaxed it for up to 12 steps, towards 0.12 eV/Å. Atoms tagged 0 stayed where the potentials put them, and those tagged 2 moved as one body. The undoped stacks' and crystalline oxides' values were calculated beforehand in the DFT code, with the same PAW files. A threshold shift is the vacuum step of a blank, which is the same stack with a layer of HfO₂, less this stack's. The blank's layer has as many cations as this one. What HSE06 adds to the blank is taken from a blank with eight. No cell was tested for whether bonds still join the silica to the hafnia.", "check_against_measurements": "At this dose the method failed its check. With La, Al and Y, mean shifts from the blank were 0.37 V off, where predicting no shift gives 0.29, though the three came out in the measured order. From the stack with no layer, which wasn't the check's zero, they were 0.20 V off. The measured values were interpolated or scaled from other doses, and the other elements and quantities are unchecked at this one. No measured shift was compared for Ba.", "limits": "There is no silicon channel, gate metal or fixed charge, and the layer was put at the interface by hand. The potentials have no explicit long-range electrostatics. PET-MAD's energies favour large dipoles more than r²SCAN's do, so it probably exaggerates differences between layers. The slab's free faces can set its gap. The melt's height is fixed by an assumed volume for each oxide, which the added thickness mostly repeats.", "note": "This is one small glass. Its step scatters from glass to glass by 0.6 to 1.2 V, depending on the layer, so only the mean of many is a prediction. A state's shares are as the DFT code divides it among the atoms, and another division would give other shares.", "zero_of_the_shifts": "The blank only adds HfO₂ to HfO₂, which should shift nothing, yet its vacuum step lies 0.41 ± 0.05 V from that of the stack with no layer, for an unknown cause. So the zero of these shifts is unsure by about that much, and those from the blank were mostly more negative than the measured ones.", "threshold_shift_of_all_cells_V": {"mean": -1.905, "standard_error": 0.092, "cells": 128, "mean_from_the_stack_with_no_layer": -1.495}, "r2SCAN": {"vacuum_step_hafnia_less_silica_eV": -0.033, "slab_gap_eV": 3.737, "highest_filled_state_shares": {"O": 0.87, "Si": 0.0, "Hf": 0.01, "Ba": 0.12}, "lowest_empty_state_shares": {"O": 0.66, "Si": 0.17, "Hf": 0.02, "Ba": 0.14}, "threshold_shift_V": -1.722, "largest_force_left_eV_per_angstrom": 0.869, "dopants": {"Ba": {"effective_coordination_number": 5.58, "oxygen_bond_angstrom": 2.693, "share_of_its_oxygens_on_Si": 0.47, "share_of_its_oxygens_on_Hf": 0.56}}, "Si_O_Si_bridges": 42, "oxygens_on_one_Si": 12, "O_O_bonds": 0}, "structure_from_the_learned_potentials": {"cell_angstrom": [10.5, 10.5, 31.0], "elements": "O Si O Si O O O O O O Si O Si O O O O Si O Si O O O Si O O Si O O O O Si Si Si O O Si O Si O O O O O O O Si Si Si O Si O Si Si O Si O O O O Si O Si Si O O O O O O Si O O Hf O O Hf Hf Hf Hf O Hf O O Hf O Hf Hf Hf Hf O Hf O O O Hf O O Hf Hf O O O O O O O O O O O Hf Hf O O O O O Hf O Hf Hf O Hf Hf O O O Hf O O O O O O O Hf O O O O O O O O Ba Ba Ba Ba Ba O Ba O Ba O O Ba O O O Ba O Ba Ba O O O Ba", "tags": "011100111010010010100100011001100000111000110001110100000111101111111011211212222112122221111221122112222122121211212221211211122221121111121211111111111111111111111111", "positions_angstrom": [[3.092, 1.121, 7.455], [8.563, 8.94, 10.546], [5.374, 5.868, 9.623], [8.281, 7.849, 13.465], [2.183, 6.984, 5.664], [3.866, 6.94, 7.705], [1.625, 2.376, 9.288], [9.773, 8.273, 9.602], [0.668, 1.513, 11.675], [9.058, 6.115, 8.373], [3.257, 0.093, 10.882], [5.565, 9.463, 7.297], [1.804, 0.98, 8.421], [0.28, 5.948, 10.378], [3.583, 2.873, 5.641], [0.832, 9.074, 6.303], [9.339, 2.433, 10.171], [8.568, 6.41, 6.863], [2.204, 10.444, 9.631], [7.041, 9.083, 7.858], [3.903, 4.361, 7.938], [8.349, 7.843, 11.738], [1.005, 6.893, 7.976], [4.42, 4.039, 6.424], [9.868, 6.897, 5.973], [6.379, 5.475, 12.081], [5.753, 0.263, 17.531], [9.535, 0.22, 5.294], [8.294, 2.97, 7.924], [9.351, 10.336, 10.824], [6.668, 7.904, 13.825], [8.001, 0.454, 5.827], [0.483, 0.132, 6.029], [3.167, 1.306, 5.85], [6.786, 10.088, 5.089], [8.024, 4.979, 6.24], [4.424, 2.773, 12.207], [7.283, 4.067, 10.104], [6.139, 0.683, 10.975], [7.524, 7.674, 7.105], [7.779, 2.079, 5.649], [0.487, 0.898, 7.476], [7.259, 8.898, 9.457], [6.939, 10.028, 11.693], [7.997, 10.326, 7.356], [5.934, 3.531, 6.631], [3.774, 6.914, 6.06], [7.921, 2.72, 9.459], [1.659, 2.51, 10.885], [3.092, 9.658, 12.117], [7.532, 3.424, 6.572], [3.124, 1.821, 11.423], [3.947, 5.738, 8.811], [5.308, 9.598, 5.7], [4.627, 8.132, 5.348], [0.841, 7.464, 6.452], [4.285, 0.281, 5.282], [9.087, 9.145, 13.965], [6.428, 1.772, 17.369], [1.558, 4.007, 11.425], [9.549, 1.328, 11.38], [4.343, 5.45, 5.596], [10.304, 6.844, 9.108], [5.957, 4.783, 10.726], [6.893, 1.513, 9.792], [2.045, 6.414, 12.402], [8.755, 1.851, 12.619], [2.822, 5.85, 9.92], [6.882, 9.833, 16.813], [1.712, 0.873, 5.218], [1.732, 5.635, 11.092], [5.611, 1.656, 12.203], [3.653, 3.139, 23.904], [3.97, 10.372, 21.822], [4.894, 1.717, 21.596], [8.854, 8.385, 25.859], [8.701, 10.145, 21.697], [10.151, 3.134, 25.487], [2.239, 8.387, 24.386], [4.903, 3.135, 25.488], [6.374, 10.135, 24.096], [5.01, 5.842, 18.302], [2.675, 10.055, 20.383], [8.903, 6.634, 23.901], [6.205, 8.479, 19.825], [8.853, 1.387, 25.858], [10.15, 6.634, 25.486], [10.152, 10.134, 25.487], [7.488, 1.385, 24.383], [1.014, 7.555, 20.739], [7.771, 9.843, 20.024], [1.441, 1.058, 20.129], [2.17, 2.917, 20.084], [8.903, 10.134, 23.901], [3.605, 8.388, 25.862], [6.923, 3.396, 18.326], [9.957, 8.474, 21.695], [3.604, 4.891, 25.863], [2.238, 4.888, 24.387], [3.918, 6.615, 21.638], [7.494, 8.434, 22.297], [0.795, 4.885, 25.909], [3.604, 1.388, 25.861], [8.854, 4.886, 25.859], [1.126, 6.637, 24.098], [0.464, 8.171, 18.965], [8.904, 3.135, 23.9], [6.047, 8.384, 25.907], [0.913, 3.919, 16.022], [6.376, 3.134, 24.098], [7.874, 7.169, 19.843], [4.902, 10.134, 25.488], [9.692, 2.999, 16.046], [10.236, 5.976, 20.829], [6.046, 1.384, 25.909], [8.304, 3.604, 14.817], [1.125, 3.135, 24.099], [1.125, 10.137, 24.099], [7.489, 4.885, 24.383], [8.938, 3.465, 17.821], [2.238, 1.386, 24.387], [8.534, 6.801, 21.668], [10.099, 0.862, 20.797], [7.488, 8.385, 24.384], [3.319, 3.234, 21.72], [2.762, 6.663, 20.027], [7.612, 1.415, 22.31], [3.653, 10.136, 23.903], [4.902, 6.634, 25.487], [6.374, 6.634, 24.096], [3.654, 6.638, 23.903], [7.694, 4.884, 22.255], [5.362, 10.304, 19.052], [0.796, 8.385, 25.911], [7.524, 3.158, 20.164], [1.332, 0.834, 18.222], [6.471, 3.12, 21.781], [5.399, 6.512, 20.287], [4.922, 4.437, 21.753], [0.796, 1.384, 25.911], [2.419, 8.133, 22.243], [6.046, 4.884, 25.909], [4.915, 8.677, 21.443], [9.8, 1.082, 15.763], [4.954, 3.846, 18.749], [10.019, 3.494, 21.608], [1.985, 5.97, 14.893], [7.466, 0.627, 14.401], [9.352, 6.15, 18.112], [5.33, 7.956, 11.579], [4.376, 0.304, 16.644], [2.735, 8.976, 17.97], [2.238, 8.401, 15.51], [9.05, 4.57, 12.392], [6.807, 5.292, 17.538], [2.366, 1.394, 22.265], [1.002, 9.955, 14.097], [8.883, 6.452, 13.997], [4.079, 5.809, 16.545], [4.144, 3.426, 13.592], [3.038, 2.659, 17.239], [4.766, 0.09, 10.269], [9.319, 10.258, 17.969], [6.289, 5.082, 14.757], [2.386, 4.93, 22.272], [5.366, 7.84, 18.091], [4.725, 3.735, 10.923], [4.921, 8.418, 15.59]]}, "structure_after_r2SCAN": {"cell_angstrom": [10.5, 10.5, 31.0], "elements": "O Si O Si O O O O O O Si O Si O O O O Si O Si O O O Si O O Si O O O O Si Si Si O O Si O Si O O O O O O O Si Si Si O Si O Si Si O Si O O O O Si O Si Si O O O O O O Si O O Hf O O Hf Hf Hf Hf O Hf O O Hf O Hf Hf Hf Hf O Hf O O O Hf O O Hf Hf O O O O O O O O O O O Hf Hf O O O O O Hf O Hf Hf O Hf Hf O O O Hf O O O O O O O Hf O O O O O O O O Ba Ba Ba Ba Ba O Ba O Ba O O Ba O O O Ba O Ba Ba O O O Ba", "tags": "011100111010010010100100011001100000111000110001110100000111101111111011211212222112122221111221122112222122121211212221211211122221121111121211111111111111111111111111", "positions_angstrom": [[3.092, 1.121, 7.455], [8.411, 8.977, 10.673], [5.436, 5.846, 9.507], [7.866, 7.982, 13.597], [2.183, 6.984, 5.664], [3.866, 6.94, 7.705], [1.604, 2.385, 9.244], [9.65, 8.217, 9.742], [0.695, 1.505, 11.635], [9.058, 6.115, 8.373], [3.276, 0.063, 10.816], [5.565, 9.463, 7.297], [1.804, 0.98, 8.421], [0.326, 5.941, 10.373], [3.583, 2.873, 5.641], [0.832, 9.074, 6.303], [9.297, 2.39, 10.205], [8.568, 6.41, 6.863], [2.179, 10.418, 9.609], [7.041, 9.083, 7.858], [3.903, 4.361, 7.938], [8.178, 7.886, 11.881], [1.005, 6.893, 7.976], [4.42, 4.039, 6.424], [9.868, 6.897, 5.973], [6.268, 5.457, 12.022], [4.271, 1.135, 17.014], [9.535, 0.22, 5.294], [8.294, 2.97, 7.924], [9.359, 10.306, 10.897], [6.217, 8.012, 13.783], [8.001, 0.454, 5.827], [0.483, 0.132, 6.029], [3.167, 1.306, 5.85], [6.786, 10.088, 5.089], [8.024, 4.979, 6.24], [4.427, 2.735, 12.006], [7.294, 4.028, 10.123], [6.128, 0.639, 10.741], [7.524, 7.674, 7.105], [7.779, 2.079, 5.649], [0.487, 0.898, 7.476], [7.21, 8.851, 9.436], [6.995, 10.038, 11.478], [7.997, 10.326, 7.356], [5.934, 3.531, 6.631], [3.774, 6.914, 6.06], [7.923, 2.701, 9.446], [1.665, 2.505, 10.841], [3.24, 9.676, 12.091], [7.532, 3.424, 6.572], [3.14, 1.777, 11.294], [3.947, 5.738, 8.811], [5.308, 9.598, 5.7], [4.627, 8.132, 5.348], [0.841, 7.464, 6.452], [4.285, 0.281, 5.282], [8.575, 9.302, 14.157], [4.832, 2.701, 17.132], [1.638, 3.992, 11.365], [9.566, 1.31, 11.409], [4.343, 5.45, 5.596], [10.284, 6.867, 9.144], [5.945, 4.767, 10.64], [6.873, 1.483, 9.584], [1.979, 6.353, 12.499], [8.878, 1.793, 12.732], [2.908, 5.946, 10.002], [5.499, 10.764, 16.406], [1.712, 0.873, 5.218], [1.758, 5.63, 11.127], [5.629, 1.643, 11.935], [1.851, 4.268, 23.545], [2.2, 11.497, 21.489], [3.153, 2.83, 21.235], [7.052, 9.514, 25.5], [6.974, 11.3, 21.374], [8.349, 4.263, 25.128], [0.437, 9.515, 24.027], [3.101, 4.263, 25.13], [4.572, 11.263, 23.738], [3.944, 6.62, 18.158], [1.076, 11.34, 19.882], [7.101, 7.762, 23.542], [4.606, 9.532, 19.497], [7.052, 2.516, 25.5], [8.348, 7.762, 25.128], [8.35, 11.262, 25.129], [5.686, 2.513, 24.024], [-0.653, 8.555, 20.544], [6.035, 10.997, 19.697], [-0.234, 2.264, 19.703], [0.592, 4.085, 19.682], [7.101, 11.262, 23.543], [1.803, 9.516, 25.503], [5.822, 4.075, 18.15], [8.226, 9.56, 21.283], [1.802, 6.02, 25.504], [0.436, 6.016, 24.028], [2.332, 7.739, 21.357], [5.741, 9.524, 21.882], [-1.007, 6.014, 25.55], [1.802, 2.516, 25.502], [7.052, 6.015, 25.501], [-0.676, 7.765, 23.739], [-0.994, 9.023, 18.662], [7.102, 4.264, 23.542], [4.245, 9.512, 25.548], [-0.028, 4.142, 15.5], [4.574, 4.263, 23.739], [6.319, 8.256, 19.372], [3.1, 11.262, 25.129], [8.856, 3.225, 16.135], [8.526, 7.004, 20.553], [4.244, 2.513, 25.551], [7.552, 3.679, 14.714], [-0.677, 4.264, 23.741], [-0.677, 11.265, 23.74], [5.687, 6.013, 24.024], [7.811, 4.095, 17.65], [0.436, 2.515, 24.028], [6.802, 7.883, 21.288], [8.461, 1.846, 20.433], [5.686, 9.514, 24.025], [1.615, 4.384, 21.41], [1.142, 7.747, 19.84], [5.836, 2.508, 21.947], [1.851, 11.265, 23.544], [3.1, 7.763, 25.128], [4.572, 7.763, 23.738], [1.852, 7.766, 23.544], [5.92, 6.014, 21.86], [3.718, 11.13, 18.481], [-1.006, 9.514, 25.552], [6.392, 4.094, 19.998], [-0.375, 2.158, 17.777], [4.78, 4.282, 21.21], [3.876, 7.597, 20.07], [3.168, 5.628, 21.523], [-1.006, 2.513, 25.552], [0.705, 9.395, 21.907], [4.244, 6.012, 25.55], [3.179, 9.829, 21.013], [8.749, 1.324, 15.722], [4.07, 4.708, 19.131], [8.418, 4.55, 21.401], [0.822, 6.645, 14.83], [6.888, 0.847, 14.168], [8.031, 6.919, 17.894], [5.227, 7.905, 11.464], [2.946, 1.074, 16.066], [1.483, 9.76, 17.838], [1.348, 8.949, 15.402], [8.838, 4.584, 12.688], [5.652, 5.907, 17.304], [0.575, 2.548, 21.888], [0.162, 10.843, 14.4], [8.478, 6.62, 14.218], [2.708, 6.042, 16.754], [4.174, 3.322, 13.409], [1.983, 3.588, 17.172], [4.745, 0.039, 10.1], [7.847, 10.769, 17.92], [5.552, 5.216, 14.595], [0.548, 6.007, 21.936], [3.993, 8.588, 17.687], [4.708, 3.714, 10.739], [3.815, 9.144, 15.064]]}, "run_times": ["melt and quench of 2 cells with the learned potential PET-MAD, 64 runs (168 atoms): 2,013 to 5,289 s each on 4 vCPUs (AMD EPYC, Intel Xeon).", "r²SCAN relaxation, 127 runs (168 atoms): 137 to 1,746 s each on 16 vCPUs (AMD EPYC, Intel Xeon).", "HSE06 single point, 4 runs (168 atoms): 495 to 1,125 s each on 16 vCPUs (AMD EPYC, Intel Xeon).", "r²SCAN relaxation (168 atoms): 643 s on 16 vCPUs (AMD EPYC)."]}